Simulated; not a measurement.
{"formula": "MnRhSe4", "space_group": "P2/m", "property": "plasma frequency and Fermi velocity", "method": {"name": "r²SCAN+rVV10", "program": "The DFT code and BoltzTraP2 26.3.1", "known_error": "In our tests on 28 metals, its plasma frequencies missed the measured ones by 13% in the median and were mostly too high, most of all in the magnets Fe and FeSn, at 1.7 and 2.6 times the measured."}, "notes": ["BoltzTraP2 interpolated the bands from 1715 irreducible k-points. The sums over the Fermi surface are at 300 K, without spin–orbit coupling. The plasma frequency is Drude's, unscreened. All electrons are taken to have one mean free path λ, which isn't calculated. Correlations that make electrons heavier are left out.", "These are the figures of the magnetic order that is given, and can change much with that order.", "The remaining notes are on the crystal's structure and ground state.", "Without a U, r²SCAN+rVV10 can turn an insulating sulfide or selenide with moments into a metal, as r²SCAN did GaV₄S₈ in our tests, though most such metals had no gap in HSE06 either.", "r²SCAN+rVV10 can give a metal moments that are too large, or that the real one lacks, and can choose the wrong order."], "structure": {"cell": {"a": 5.287, "b": 3.647, "c": 6.198, "beta": 90.08}, "sites": [["Mn", "1a", 0, 0, 0], ["Rh", "1f", 0, 0.5, 0.5], ["Se", "2m", 0.2552, 0, 0.6623], ["Se", "2n", 0.2531, 0.5, 0.1631]], "relaxed_in": "r²SCAN+rVV10", "starting_structure": "a calculated one from the Alexandria database"}, "values": {"plasma_frequency_eV": 2.68, "rms_fermi_velocity_1e5_m_per_s": 3.62, "resistivity_times_mean_free_path_1e-16_ohm_m2": 26.4, "lowest_plasma_frequency_eV": 2.1, "highest_plasma_frequency_eV": 2.97, "resistivity_times_mean_free_path_along_best_axis_1e-16_ohm_m2": 21.6, "resistivity_times_mean_free_path_along_worst_axis_1e-16_ohm_m2": 40.1}, "ground_state": {"method": "r²SCAN+rVV10", "program": "dft", "energy_above_hull_meV_per_atom": 52, "magnetic_order": "antiferromagnetic"}, "notes_on_the_results": {"notes": ["The plasma frequency is 2.97 eV at 13° from [10−1], 2.90 along b and 2.10 at 22° from [101], with a root mean square of 2.68. On their own k-mesh, these sums have 0.42 states per eV and atom at the Fermi level.", "The resistivity times λ is 21.6 × 10⁻¹⁶ Ω m² along b, 23.6 at 15° from [10−1] and 40.1 at 24° from [101], with a harmonic mean of 26.4."]}, "run_times": {"this_property": ["r²SCAN+rVV10 single point with band energies, 9 runs (12 atoms, 360 k-points, spin-polarised): from 36 s (bands at 88 k-points) to 83 s (bands at 571 k-points) on 16 vCPUs (AMD EPYC), summing to 9.4 min.", "BoltzTraP2, band interpolation and Boltzmann transport, 4 runs (12 atoms): from 3 s (10 bands, 88 irreducible k-points) to 13 s (12 bands, 1,715 irreducible k-points) on 4 vCPUs (Intel Xeon), summing to 23 s.", "Together these used 2.5 vCPU-hours."]}}